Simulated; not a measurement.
{"formula": "Mg2Ag5Au5", "space_group": "C2/m", "property": "Mössbauer parameters", "of": {"nucleus": "197Au"}, "method": {"name": "r²SCAN", "program": "dft", "known_error": "Those of linear gold(I) were 11 to 38% too small, and those of square-planar gold(III) up to 1.9 mm/s off, most of all where the measured one is near zero."}, "notes": ["Spin–orbit coupling is left out, which can move the gradients at and beside Au. In our tests it moved some heavy elements' by next to nothing, and Bi's in Bi₂Se₃ by over half.", "Where the asymmetry is near 1, the signs and Vzz's axis say little."], "caution": "Some of these results are doubtful; see the notes after them.", "values": {"sites": {"Au1": {"isomer_shift_mm_per_s": null, "quadrupole_splitting_mm_per_s": 1.09, "Vzz_1e21_V_per_m2": 10.2, "asymmetry": 0.25, "Vzz_axis": "towards a neighbouring Mg"}, "Au2": {"isomer_shift_mm_per_s": null, "quadrupole_splitting_mm_per_s": 0.87, "Vzz_1e21_V_per_m2": 7.2, "asymmetry": 0.96, "Vzz_axis": "along b"}, "Au3": {"isomer_shift_mm_per_s": null, "quadrupole_splitting_mm_per_s": -0.56, "Vzz_1e21_V_per_m2": -4.74, "asymmetry": 0.83, "Vzz_axis": "along b"}}}, "structure": {"cell": {"a": 12.164, "b": 4.156, "c": 9.18, "beta": 116.12}, "sites": [["Mg", "4i", 0.4156, 0, 0.7536], ["Ag", "2a", 0, 0, 0], ["Ag", "4i", 0.0843, 0, 0.7499], ["Ag", "4i", 0.1644, 0, 0.4987], ["Au", "2d", 0, 0.5, 0.5], ["Au", "4i", 0.2443, 0, 0.252], ["Au", "4i", 0.3379, 0, 0.0055]], "relaxed_in": "r²SCAN", "starting_structure": "a calculated one from the Alexandria database"}, "ground_state": {"method": "r²SCAN", "program": "dft", "energy_above_hull_meV_per_atom": 40, "magnetic_order": "none"}, "notes_on_the_results": {"notes": ["The parameters are for atoms at rest. Velocities are for the γ ray of 77.3 keV. The splitting has the sign of eQVzz, for the ground level's tabulated quadrupole moment Q of +547 mb (Stone, IAEA, INDC(NDS)-0833, 2021). A site's number counts its element's sites in the structure's order.", "At Au1 the isomer shift comes out as +1.68 mm/s.", "At Au2 the isomer shift comes out as +1.56 mm/s.", "At Au3 the isomer shift comes out as +1.61 mm/s.", "At Au3, a coarser mesh of k-points changes the quadrupole splitting by 0.07 mm/s.", "By Löwdin's projections in the DFT code, Au1's d orbitals hold 9.80 electrons, and dxy + dx²−y² − (dxz + dyz)/2 − dz² is 0.00, with z along the axis of Vzz; Au2's d orbitals hold 9.81 electrons, and dxy + dx²−y² − (dxz + dyz)/2 − dz² is −0.01, with z along the axis of Vzz; Au3's d orbitals hold 9.80 electrons, and dxy + dx²−y² − (dxz + dyz)/2 − dz² is 0.00, with z along the axis of Vzz. These counts move charge from anions to cations, so they compare only between sites with like neighbours, and to about 0.03 electron. A positive imbalance makes Vzz more positive, but uneven p orbitals, which aren't counted, often outweigh it.", "The isomer shift is against a source in Pt, from the density at the nucleus by a straight line that is fitted to the measured shifts of 12 sites. It misses those by nearly a fifth of their range, so the shift isn't given as a value."]}, "run_times": {"this_property": ["r²SCAN single point with electric field gradients (12 atoms, 972 k-points): 38 s on 16 vCPUs (Intel Xeon).", "r²SCAN single point with electric field gradients on a coarser k-mesh as a check (12 atoms, 480 k-points): 77 s on 4 vCPUs (Intel Xeon).", "r²SCAN single point (12 atoms, 480 k-points): 26 s on 16 vCPUs (AMD EPYC).", "Together these used 22 vCPU-minutes."]}}